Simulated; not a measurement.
{"formula": "PrRuO3", "space_group": "Pnma", "property": "relaxed structure and formation energy", "method": {"name": "r²SCAN", "program": "our DFT code", "known_error": "On compounds of trivalent lanthanides with 4f in the core in our tests, it missed measured volumes by 1.5% and five formation enthalpies by 0.1 eV per atom on average. Its competing phases and elements may have used any of our builds. Put on one zero, their energies agreed within 0.13 meV per atom in nine of ten, but about one magnetic run in fifty ended in another state."}, "notes": ["A learned potential took the relaxation's first steps, and DFT finished it. No distortion of lower symmetry was looked for, except any that an order of spins or orbitals brings, so the crystal may be unstable against one.", "The hull is built from a list of measured and predicted phases of these elements, in the same method. Most of those were relaxed by a learned potential and then loosely by DFT, which in a few left the potential's cell as it was.", "A label such as O1 counts that element's sites, in the structure's order.", "The formation energy is relative to double hcp Pr, hcp Ru and O₂ molecules.", "Our list of phases has no other structure of this formula, so none was compared.", "Pr is calculated as trivalent, with its 4f electrons held in the core, so their moment and levels are left out. Its PAW file is pslibrary's, regenerated with an added f projector that was set by agreement with VASP.", "Holding 4f in the core leaves false steps in formation energy from one lanthanide to the next. In our tests against measurement, and relative to La₂O₃, the sesquioxides in plain r²SCAN are bound too weakly by 0.4 eV for each Pr, 0.25 for Nd and 0.1 for Sm, and too strongly by up to 0.1 for Tb to Er and 0.2 for Tm. Gd's and Lu's, with 4f in the valence, are 0.15 and 0.2 too weak on that scale. The steps are smaller in alloys. The energy above the hull mostly cancels these steps. A frozen 4f shell overstates the lanthanides' contraction. In our r²SCAN tests against measured cells, insulators' volumes were typically 2% too large with Pr or Nd and 1 to 2% too small with Dy to Tm, against 0.5% too large with Y, La or Lu. Pr's filled 4f level can really lie above the anions' bands, and narrow the gap greatly. Pr₂O₃'s measured optical gap is 3.9 eV (quoted by Boust et al., arXiv:2110.00400), while in our test HSE06 gave 5.3 with Pr's 4f shell frozen.", "The calculation leaves out spin–orbit coupling, which is strong on Ru, and can change or remove the moments, and with them the order and any gap.", "r²SCAN can choose the wrong magnetic order, or give one to a crystal that really has none."], "caution": "Some of these results are doubtful; see the notes after them.", "values": {"formation_energy_eV_per_atom": -2.325, "energy_above_hull_meV_per_atom": 49, "band_gap_eV": 0.24, "gap_is_direct": false, "least_direct_gap_eV": 0.29, "density_g_per_cm3": 7.75, "volume_Å3_per_atom": 12.42, "magnetic_order_without_4f_moments": "antiferromagnetic", "kind_of_order_is_decided_in_this_method": true, "net_moment_without_4f_moments_μB_per_formula_unit": 0.0, "dimensions_of_bonding": 3, "is_polar": false, "nearest_neighbours_Å": {"Ru–O": 2.02, "Pr–O": 2.38}, "neighbours": {"Pr": "8 O at 2.38 to 2.68 Å [1 more O at 3.13 Å]", "Ru": "6 O (2 at 2.02, 2 at 2.07 and 2 at 2.12 Å) [RuO₆ octahedron, angles 85 to 95°]", "O1": "2 Ru at 2.02 Å (146° apart) and 2 Pr at 2.38 and 2.42 Å", "O2": "2 Ru at 2.07 and 2.12 Å (147° apart) and 3 Pr (1 at 2.41, 1 at 2.59 and 1 at 2.68 Å)"}, "shortest_distances_of_other_pairs_Å": {"Pr–Ru": 3.21, "Pr–Pr": 3.83, "Ru–Ru": 3.87}, "lowest_mixture_of_other_formulas": [{"formula": "Pr5Ru2O12", "space_group": "C2/m", "share_of_atoms": 0.76, "formation_energy_eV_per_atom": -2.84, "structure_is_from": "the Materials Project"}, {"formula": "RuO2", "space_group": "P4_2/mnm", "share_of_atoms": 0.18, "formation_energy_eV_per_atom": -1.193, "structure_is_from": "the Materials Project"}, {"formula": "Ru", "share_of_atoms": 0.06}], "energy_above_that_mixture_meV_per_atom": 49}, "structure": {"cell": {"a": 6.017, "b": 7.743, "c": 5.332}, "sites": [["Pr", "4c", 0.0731, 0.25, 0.4723], ["Ru", "4a", 0, 0, 0], ["O", "4c", 0.4589, 0.25, 0.6011], ["O", "8d", 0.1953, 0.5472, 0.688]], "relaxed_in": "r²SCAN", "before_relaxation": {"source": "a calculated one from the Materials Project", "space_group": "Pnma", "cell": {"a": 5.987, "b": 7.852, "c": 5.381}, "sites": [["Pr", "4c", 0.0754, 0.25, 0.4731], ["Ru", "4a", 0, 0, 0], ["O", "4c", 0.4635, 0.25, 0.6056], ["O", "8d", 0.1974, 0.551, 0.6843]]}}, "notes_on_the_results": {"notes": ["Through its 8 O, Pr shares faces with 2 Ru, edges with 4 Pr and 4 Ru, and corners with 6 Pr and 2 Ru. Through its 6 O, Ru shares faces with 2 Pr, edges with 4 Pr, and corners with 2 Pr and 6 Ru (Ru–O–Ru 146 to 147°).", "Against the structure on which the magnetic orders were first compared, the lowest one's relaxation shifts atoms by up to 0.06 Å.", "The band gap is indirect, from a point near k = (0, 0, 0.25) to a point near k = (0.4, 0.5, 0.01). The least direct gap lies at a point near k = (0.32, 0.43, 0). Here k is in the reciprocal axes of the conventional cell.", "Without a U, the gap in r²SCAN of a compound with moments on an open d shell can be several times too narrow."]}, "run_times": {"relaxation_and_ground_state": ["The learned potential PET-OMat, first guess at the structure, which DFT may not use (20 atoms): 16 s on 4 vCPUs (Intel Xeon).", "Our DFT code, r²SCAN single point, 2 runs (20 atoms): 17 s (120 k-points, light settings) and 21 s (36 k-points, spin-polarised) on 4 vCPUs (AMD EPYC).", "Our DFT code, r²SCAN single point, 25 runs (spin-polarised): from 10 s (20 atoms, 108 k-points, light settings) to 81 s (40 atoms, 60 k-points, light settings) on 16 vCPUs (AMD EPYC), summing to 16 min.", "Our DFT code, r²SCAN relaxation, 5 runs (spin-polarised): from 20 s (20 atoms, 72 k-points, 7 steps) to 70 s (40 atoms, 36 k-points, 7 steps) on 16 vCPUs (AMD EPYC), summing to 2.9 min.", "Our DFT code, r²SCAN single point with band energies, 3 runs (20 atoms, 192 k-points, spin-polarised): from 33 s (bands at 79 k-points) to 47 s (bands at 157 k-points) on 16 vCPUs (AMD EPYC), summing to 1.9 min.", "Together these used 5.7 vCPU-hours."]}}